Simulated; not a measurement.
{"formula": "MoO3", "space_group": "Pnma", "property": "relaxed structure and ground state", "method": {"name": "rVV10", "program": "VASP 6.6.1", "in_general": "The crystal is relaxed with density functional theory in VASP, a plane-wave PAW code, using rVV10, a nonlocal van der Waals functional, with spin. DFT starts from a learned potential's guess (PET-MAD or PET-OMat) where that lies near the starting structure, and from the starting structure too where the guess goes far. A few collinear magnetic orders are tried wherever a moment survives, and the relaxation keeps the starting symmetry unless such an order lowers it. All this is at 0 K, for perfectly ordered crystals, without zero-point energy, spin–orbit coupling or a Hubbard U. VASP gives the energies, forces and stresses, and our own optimiser moves the atoms and the cell, with the stress corrected for the finite cutoff."}, "values": {"volume_Å3_per_atom": 12.93, "density_g_per_cm3": 4.62, "formation_energy_eV_per_atom": -2.082, "band_gap_eV": 1.78, "least_direct_gap_eV": 2.65, "magnetic_order": "none"}, "structure": {"cell": {"a": 14.105, "b": 3.722, "c": 3.94}, "sites": [["Mo", "4c", 0.1052, 0.25, 0.0738], ["O", "4c", 0.0889, 0.25, 0.5197], ["O", "4c", 0.2247, 0.25, 0.0336], ["O", "4c", 0.4335, 0.25, 0.499]], "relaxed_in": "rVV10", "starting_structure": "a measured one from the Crystallography Open Database", "before_relaxation": {"space_group": "Pnma", "cell": {"a": 13.86, "b": 3.697, "c": 3.962}, "sites": [["Mo", "4c", 0.1013, 0.25, 0.085], ["O", "4c", 0.0881, 0.25, 0.5211], ["O", "4c", 0.2212, 0.25, 0.0348], ["O", "4c", 0.4361, 0.25, 0.5019]]}}, "measured": ["Measured at an unlisted temperature: a = 13.860 Å, b = 3.697 Å and c = 3.962 Å (Sitepu, Powder Diffraction, 2009; COD 9014987). The relaxed volume is 1.9% larger. In the measured cell, the relaxed fractional coordinates put every atom within 0.07 Å of its measured place."], "notes_on_the_results": {"notes": ["Relaxed MoO₃: space group Pnma, 16 atoms in the primitive cell, 12.93 Å³ per atom, 4.62 g/cm³", "Neighbours: Mo has 6 O at 1.69 to 2.44 Å [MoO₆ octahedron, uneven bonds, angles 73 to 105°]. O1 has 2 Mo at 1.77 and 2.20 Å (166° apart). O2 has 1 Mo at 1.69 Å. O3 has 3 Mo (2 at 1.96 and 1 at 2.44 Å, the nearest two 143° apart). The shortest Mo–Mo distance is 3.55 Å.", "The strongest bonds, judged by their lengths, form layers, and the shortest contact between those is O–O at 2.80 Å.", "Formation energy: −2.082 eV per atom, from bcc Mo (space group Im-3m) and O₂ molecules.", "Magnetism: no moments survive from a start with parallel spins.", "Band gap (rVV10): 1.78 eV, indirect, from the zone-boundary point k = (0, 0.5, 0.5) to Γ. The least direct gap is 2.65 eV, at Γ. Here k is in the reciprocal axes of the conventional cell."]}, "run_times": {"this_calculation": ["VASP, rVV10 single point (16 atoms, 24 k-points, spin-polarised, light settings): 61 s on 32 vCPUs (AMD EPYC).", "The learned potential PET-OMat, finite-difference Hessian to precondition DFT's relaxation, 2 runs (16 atoms): 6 to 11 s each on 4 vCPUs (AMD EPYC).", "VASP, rVV10 relaxation, 2 runs (16 atoms): 3.2 min (112 k-points, 3 steps) and 3.4 min (24 k-points, 6 steps) on 32 vCPUs.", "VASP, rVV10 single point with band energies (16 atoms, 50 k-points, bands at 75 k-points): 1.9 min on 32 vCPUs (Intel Xeon).", "Together these used 5.0 vCPU-hours."]}}